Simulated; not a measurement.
{"formula": "C20H13NO2", "space_group": "P2_1", "property": "band gap", "method": {"name": "HSE06, without phonons or spin–orbit coupling, but for the values that name the coupling", "program": "dft", "known_error": ""}, "notes": ["HSE06's band edges were sought on its k-mesh, at points where the ground state's bands lie at or near their edges, and where its own levels pointed to a narrower gap. So a place that symmetry doesn't fix is usually taken from those bands, and is only rough.", "Coordinates of k are in the reciprocal axes of the conventional cell."], "structure": {"cell": {"a": 7.64, "b": 7.515, "c": 12.86, "beta": 102.94}, "sites": [["C", "2a", 0.0056, 0, 0.2926], ["C", "2a", 0.0291, 0.5142, 0.2978], ["C", "2a", 0.0309, 0.0557, 0.819], ["C", "2a", 0.0303, 0.1651, 0.9934], ["C", "2a", 0.0599, 0.6381, 0.1123], ["C", "2a", 0.0515, 0.9033, 0.4763], ["C", "2a", 0.1182, 0.9737, 0.3918], ["C", "2a", 0.1314, 0.3628, 0.541], ["C", "2a", 0.1351, 0.9314, 0.6766], ["C", "2a", 0.1758, 0.4528, 0.7263], ["C", "2a", 0.1754, 0.8767, 0.58], ["C", "2a", 0.2077, 0.1084, 0.0315], ["C", "2a", 0.2097, 0.0001, 0.8577], ["C", "2a", 0.242, 0.3849, 0.6417], ["C", "2a", 0.2677, 0.9252, 0.7685], ["C", "2a", 0.2959, 0.473, 0.8349], ["C", "2a", 0.2996, 0.0244, 0.9636], ["C", "2a", 0.3453, 0.8015, 0.5873], ["C", "2a", 0.3963, 0.7221, 0.4991], ["C", "2a", 0.4796, 0.7902, 0.6856], ["H", "2a", 0.0377, 0.7338, 0.9528], ["H", "2a", 0.0602, 0.0573, 0.2292], ["H", "2a", 0.072, 0.6336, 0.3452], ["H", "2a", 0.1449, 0.4242, 0.3126], ["H", "2a", 0.1972, 0.6835, 0.1406], ["H", "2a", 0.1872, 0.3089, 0.4773], ["H", "2a", 0.2577, 0.0129, 0.4044], ["H", "2a", 0.2641, 0.3728, 0.8896], ["H", "2a", 0.2734, 0.1336, 0.1141], ["H", "2a", 0.2791, 0.6026, 0.8698], ["H", "2a", 0.3824, 0.3479, 0.6541], ["H", "2a", 0.4365, 0.4575, 0.8315], ["H", "2a", 0.4374, 0.9809, 0.9908], ["O", "2a", 0.3719, 0.225, 0.3015], ["O", "2a", 0.4335, 0.863, 0.7755], ["N", "2a", 0.4389, 0.6509, 0.4286]], "relaxed_in": "r²SCAN+rVV10", "starting_structure": "a measured one from the Crystallography Open Database"}, "values": {"band_gap_eV": 2.76, "gap_type": "indirect", "valence_top_at": "near k = (0.5, 0.39, −0.03)", "conduction_bottom_at": "zone-boundary point k = (0, 0, 0.5)", "least_direct_gap_eV": 2.88, "least_direct_gap_at": "zone-boundary point k = (0, 0, 0.5)", "band_gap_with_spin_orbit_eV": 2.76}, "ground_state": {"method": "r²SCAN+rVV10", "program": "dft", "energy_above_hull_meV_per_atom": 219, "band_gap_eV": 2.17, "magnetic_order": "none"}, "notes_on_the_results": {"notes": ["Spin–orbit coupling doesn't change the gap in r²SCAN on this structure, and so is taken not to change HSE06's.", "The remaining notes are on the crystal's structure and ground state.", "Its volume ends 6% smaller than in the measured structure from which it began. The calculation leaves out thermal and zero-point expansion."]}, "run_times": {"this_property": ["HSE06 single point with band energies (72 atoms, 12 k-points, bands at 8 k-points): 64 s on 32 vCPUs (Intel Xeon).", "r²SCAN single point, 2 runs (72 atoms): 17 s (12 k-points) and 30 s (60 k-points) on 16 vCPUs.", "r²SCAN single point with band energies, 3 runs (72 atoms, 12 k-points): from 17 s (bands at 17 k-points) to 2.1 min (bands at 67 k-points) on 16 vCPUs, summing to 3.6 min.", "r²SCAN+SOC single point with band energies (72 atoms, 12 k-points, with a search for the band edges over many further k-points): 2.9 min on 16 vCPUs (AMD EPYC).", "Together these used 2.5 vCPU-hours.", "Of these, the runs added for a study of the band edges with spin–orbit coupling (methods run: r²SCAN, r²SCAN+SOC) used 1.9 vCPU-hours.", "A calculation may also rest on runs that weren't added for it."]}}